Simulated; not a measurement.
{"formula": "MgSnO3", "space_group": "R3c", "property": "vacancy", "of": {"defect": "Mg vacancy", "charge": 0}, "method": {"name": "r²SCAN supercell, relaxed in a fixed cell", "program": "dft", "known_error": "In 25 pure metals the vacancy's energy was 0.3 eV from the measured one on average and up to 1.1 eV off, and five vacancies other than O's in compounds with a gap were 0.2 to 1.1 eV too low; no alloy or metallic compound was checked, and of magnetic compounds only two oxides, whose O vacancies were 0.3 and 0.9 eV too high."}, "notes": ["It is in a supercell of 80 atoms that repeats every 10.5 Å.", "In the compound the chemical potential of Mg is at most its element's, and wherever it is lower, the vacancy costs less by as much.", "Only the neutral defect was calculated, though in a crystal with a gap a charged one may cost less.", "The values leave out spin–orbit coupling.", "The remaining notes are on the crystal's structure and ground state.", "The gap in r²SCAN is typically 20 to 30% too narrow, by our tests."], "caution": "Some of these results are doubtful; see the notes after them.", "values": {"formation_energy_with_its_atom_put_in_its_element_eV": 9.84, "the_same_with_no_atom_moved_eV": 10.46, "element_as": "hcp Mg (space group P6_3/mmc)", "change_of_net_moment_muB": 2.0}, "structure": {"cell": {"a": 5.238, "c": 14.04}, "sites": [["Mg", "6a", 0, 0, 0], ["Sn", "6a", 0, 0, 0.2091], ["O", "18b", 0.0355, 0.3635, 0.2741]], "relaxed_in": "r²SCAN", "starting_structure": "a calculated one from the Alexandria database"}, "ground_state": {"method": "r²SCAN", "program": "dft", "energy_above_hull_meV_per_atom": 6, "magnetic_order": "none"}, "notes_on_the_results": {"notes": ["Those differ slightly, which adds to the error of any difference between the runs, and can by itself fail a check.", "Relaxing moves the nearest atoms: 6 O by 0.16 Å outwards on average.", "The crystal's gap in r²SCAN is 3.18 eV, and the vacancy leaves 2.0 empty states in it, about 0.5 eV above the valence band. Its filled levels lie up to about 0.3 eV above the valence band.", "Many real oxides, nitrides and halides trap a hole on one or two anions beside a cation's vacancy, and a functional without exact exchange tends to spread it. So such a vacancy's empty levels may lie much deeper in the gap, and nothing here shows that it is a shallow acceptor.", "A learned potential (PET-OMat) gave DFT its first guess, and found no other low minimum by pushing the atoms around this vacancy. Four further starting structures for DFT had a new bond between two of the vacancy's anions. Those gave no clearly lower form. Also relaxed: the same site from a starting structure with bonded anions, at the same energy (its largest move is O's 0.94 Å, its shortest new contact is O–O at 1.49 Å and its highest filled level lies about 0.4 eV above the valence band); the same site from a starting structure with bonded anions, 1.13 eV higher (its largest move is O's 1.35 Å, its shortest new contact is O–O at 1.50 Å and its highest filled level lies about 1.0 eV above the valence band); the same site from a starting structure with bonded anions, 1.20 eV higher (its largest move is O's 0.91 Å, its shortest new contact is O–O at 1.53 Å and its highest filled level lies about 0.5 eV above the valence band)."]}, "run_times": {"this_property": ["The learned potential PET-OMat, relaxations of a supercell with a vacancy (79 atoms, 1 defect position): 54 s on 16 vCPUs (AMD EPYC).", "r²SCAN relaxation in a fixed cell, 8 runs (9 k-points): from 19 s (80 atoms, 5 steps) to 71 s (79 atoms, spin-polarised, 6 steps) on 16 vCPUs (AMD EPYC), summing to 5.3 min.", "r²SCAN single point, 15 runs (79 atoms): from 24 s (9 k-points, spin-polarised) to 57 s (25 k-points) on 16 vCPUs (AMD EPYC), summing to 9.2 min.", "r²SCAN single point, 2 runs (10 atoms): 5 s (72 k-points) and 7 s (200 k-points) on 4 vCPUs (AMD EPYC).", "r²SCAN single point, 2 runs (79 atoms, 9 k-points, spin-polarised): 3.1 min each on 16 vCPUs (AMD EPYC).", "Together these used 5.8 vCPU-hours.", "Its runs, timed or not, include those on the perfect crystal, but not any shared ones behind its element's energy."]}}